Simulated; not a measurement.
{"formula": "MnAu8Ga2", "space_group": "P-1", "property": "Bader charges", "method": {"name": "r²SCAN, with Bader's analysis of the density", "program": "our DFT code", "known_error": "In our tests on over 100 crystals, our DFT code's and VASP's mean charges of an element differed by 0.01 e in the median, and by about 0.3 e at most, in perchlorates, where our DFT code's match a calculation with all the electrons."}, "notes": ["Sites are numbered by element in the order of the structure's list, and are given only where an element's atoms differ by 0.05 e or more.", "A Bader charge is not an oxidation state: in a salt it's usually smaller, and in an alloy it also counts how the atoms share the space.", "Our own script averages the atoms' charges, and gives any maximum of the density on a bond between two like atoms of a non-metal or metalloid to those atoms.", "Electrons between the atoms, as in an electride, count as an atom's unless the density has a maximum there.", "The values leave out spin–orbit coupling.", "The remaining notes are on the crystal's structure and ground state.", "r²SCAN can give a metal moments that are too large, or that the real one lacks, and can choose the wrong order."], "caution": "The crystal's structure or ground state is in some doubt; see the notes after the results.", "structure": {"cell": {"a": 4.853, "b": 6.149, "c": 7.399, "alpha": 109.13, "beta": 106.62, "gamma": 98}, "sites": [["Mn", "1a", 0, 0, 0], ["Au", "2i", 0.1817, 0.962, 0.3792], ["Au", "2i", 0.2124, 0.4402, 0.3359], ["Au", "2i", 0.2895, 0.648, 0.044], ["Au", "2i", 0.3775, 0.8661, 0.7672], ["Ga", "2i", 0.2652, 0.3774, 0.6809]], "relaxed_in": "r²SCAN", "starting_structure": "a calculated one from the Alexandria database"}, "values": {"mean_charges_e": {"Mn": 1.09, "Au": -0.33, "Ga": 0.78}, "charges_of_unlike_sites_e": {"Au1": -0.34, "Au2": -0.38, "Au3": -0.35, "Au4": -0.26}, "mean_basin_volumes_Å3": {"Mn": 11.7, "Au": 19.7, "Ga": 11.9}}, "ground_state": {"method": "r²SCAN", "program": "our DFT code", "energy_above_hull_meV_per_atom": 32, "magnetic_order": "ferromagnetic", "kind_of_order_is_decided_in_this_method": false}, "notes_on_the_results": {"notes": ["The remaining notes are on the crystal's structure and ground state.", "The magnetic order is undecided, since the lowest states are too close to rank with confidence."]}, "run_times": {"this_property": ["Our DFT code, r²SCAN single point with Bader charges (11 atoms, 560 k-points, spin-polarised): 3.0 min on 16 vCPUs (Intel Xeon)."]}}